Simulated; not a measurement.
{"formula": "WCo2RuP4", "space_group": "P-6m2", "property": "optical response and colour of a metal", "method": {"name": "r²SCAN", "program": "dft", "known_error": "In our tests on 21 metals, its reflectance near 633 nm missed the measured one by 4 percentage points in the median, but by 19 to 28 in copper, TiN and AuAl₂, and in an earlier test by 38 in VN."}, "notes": ["The spectrum is that of independent particles, without local fields or spin–orbit coupling. The free electrons' damping isn't calculated, but taken as 0.1 eV. The transitions between bands are smeared by 0.1 eV, and their lifetimes, which would smooth peaks and dips, are left out.", "A reflectance is a flat surface's at normal incidence, and the colour is that of its mirror reflection in daylight. They and ε are means over polarisations. The film is free-standing and has that mean ε, and the sunlight is AM1.5G. The sphere is far smaller than the wavelength, and a value for a range is a mean over photon energy.", "The lowest plasmon is taken as the first energy at which ε₁ rises through zero with an ε₂ under 2, or under 5 if that zero is sharp. The strongest peak of energy loss can lie far higher. Over 8 eV ε₁ often grazes zero, so the plasmon can be many eV wide, and another zero could have counted. Its energy hasn't been tested against measurement.", "The remaining notes are on the crystal's structure and ground state.", "r²SCAN puts the magnetic metals Cr, Fe and Co too low in energy beside many of their compounds, so one that has been made can seem unstable, most of all where that element is among its competing phases."], "structure": {"cell": {"a": 3.332, "c": 10.761}, "sites": [["W", "1a", 0, 0, 0], ["Co", "2g", 0, 0, 0.2577], ["Ru", "1b", 0, 0, 0.5], ["P", "2h", "1/3", "2/3", 0.1444], ["P", "2i", "2/3", "1/3", 0.3648]], "relaxed_in": "r²SCAN", "starting_structure": "a calculated one from the Open Quantum Materials Database"}, "values": {"unscreened_plasma_energy_of_free_electrons_eV": 3.61, "least_unscreened_plasma_energy_over_polarisations_eV": 2.07, "polarisation_of_plasmon_and_onset": "across c", "lowest_plasmon_eV": 22.01, "interband_onset_eV": null, "reflectance_percent": {"450 nm": 47, "550 nm": 49, "633 nm": 55, "650 nm": 57}, "permittivity_at_633_nm": {"ε1": -2.5, "ε2": 19}, "interband_ε2": {"0.5 eV": 23, "0.75 eV": 46, "1 eV": 36, "1.25 eV": 27, "1.5 eV": 30, "2 eV": 18, "3 eV": 13, "5 eV": 12}, "plasmonic_quality_−ε1/ε2_at_633_nm": 0.13, "colour_CIELAB": {"L*": 76, "a*": 4, "b*": 3, "C*": 5}, "sunlight_absorbed_by_an_opaque_piece_percent": 45, "daylight_through_a_10_nm_film_percent": 28, "width_of_hyperbolic_range_eV": 0.0, "absorption_of_a_small_sphere_in_water_um2_per_um3": {"400 to 700 nm": 16, "700 to 1350 nm": 4.5}, "mean_interband_ε2_from_800_to_2500_nm": 34}, "ground_state": {"method": "r²SCAN", "program": "dft", "energy_above_hull_meV_per_atom": 73, "magnetic_order": "none"}, "notes_on_the_results": {"notes": ["The free electrons' plasma energy is 3.61 eV (4.2 across c and 2.1 along c). The plasmon is given for light polarised across c, where the crystal conducts best. That polarisation's ε₁ first rises through zero at 0.60 eV, but with an ε₂ of 32 that is too damped to count as a plasmon. The lowest zero that is sharp, or has little loss, is the plasmon at 22.01 eV.", "Up to 8 eV, the mean ε₂ of the transitions between bands has local peaks of 49 at 0.8 eV and 15 at 6.1 eV. For light polarised across c, the ε₂ of the transitions between bands is already over 1 at 0.3 eV, the lowest energy that is looked at, so no onset is given. A clear window, in which it stays under 1 just above the plasmon, is looked for only where the plasmon lies under 5 eV.", "At 633 nm, depending on the polarisation, it reflects 57% across c and 52% along c, a contrast of 5 points.", "Between 0.5 and 5 eV, a small sphere of it in water absorbs with its most prominent peak at 3.52 eV, where its cross-section for each volume is 29 μm² per μm³ and ε is 1.0 + 9.6i for the polarisation that absorbs most. The sphere's plasmon needs ε₁ near −3.5 and a small ε₂.", "From 1.99 eV to 2.32 eV, ε₁ is negative for one polarisation and positive for another, and that is the widest of several such stretches. But to count as hyperbolic it has to be larger in size than ε₂ in both, and no such range is 0.05 eV wide. Within that stretch it comes nearest at 2.05 eV, where ε is −2.5 + 18i across c and 2.2 + 15i along c."]}, "run_times": {"this_property": ["r²SCAN single point with independent-particle optics (8 atoms, 676 k-points, 98 bands, k·p interpolation between the k-points): 59 s on 4 vCPUs (AMD EPYC)."]}}